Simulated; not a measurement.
{"formula": "LiNp4O12", "space_group": "P-1", "property": "orbital make-up of the electronic states", "method": {"name": "r²SCAN+U (U = 1 eV on Np), with Löwdin's projections of the states", "program": "dft", "known_error": "We haven't tested it with a U on an f shell, and without a U another choice of orbitals often changes a share by 10 to 60% of itself, and typically moves a centre by 0.1 eV, or by 0.3 for an early metal's d and 0.7 for a metal's p."}, "notes": ["The DFT code projects the states on free atoms' orbitals, made orthogonal by Löwdin's method, and our own script averages over energy, so counts and shares are approximate.", "A shell's centre is the mean energy of the middle 80% of its filled states, over all its element's atoms, and its marks are the means around their 10% and 90% points. Its count includes its share of the bonds, so a formally empty shell has one too.", "What a shell has below the lowest energy that is counted, as in the 2s bands of N, O and F, is left out, so its count can be short.", "Energies are from the valence-band top, and states are counted down to −12 eV. A shell may have gaps between its marks, so its centre is a mean and needn't be a level. Weight in a distant band can pull a mark far out, and the centre too.", "The U lowers the filled states of the shell that it acts on and raises the empty ones, so these figures depend on its size.", "In reality the 5f states of Np are much changed by spin–orbit coupling and by correlation, which are left out, so their figures are only a rough guide.", "The shares of the highest filled and the lowest empty state are means over any states that are degenerate with them. Those within 0.3 eV can differ, since a flatter band nearby can outweigh that state.", "The rest of the states lies in shells that aren't named, such as most elements' outer s, or in no orbital, as between the atoms. Most metals' empty p shells aren't projected on, so their neighbours' counts and shares take in part of that weight.", "The d shell of Np is wide enough to take in part of the neighbours' states, so its weight in the filled states can be too high.", "The remaining notes are on the crystal's structure and ground state.", "The ground state's moments on neptunium are the spins alone, without the orbital moments that spin–orbit coupling brings. The real moments on neptunium, and their order, may be quite different, or they may vanish.", "With spin–orbit coupling a gap in r²SCAN+U is usually too narrow, so it needn't be nearer the real one than the gap without.", "r²SCAN+U can choose the wrong magnetic order, or give one to a crystal that really has none.", "With a U, an order of the f orbitals can distort a crystal far more than it really does."], "caution": "The crystal's structure or ground state is in some doubt; see the notes after the results.", "values": {"filled_shells": {"Np 6d": {"electrons_per_atom": 1.5, "centre_eV": -3.82, "lower_mark_eV": -4.8, "upper_mark_eV": -2.2}, "Np 5f": {"electrons_per_atom": 3.6, "centre_eV": -1.87, "lower_mark_eV": -3.6, "upper_mark_eV": -0.4}, "O 2p": {"electrons_per_atom": 4.4, "centre_eV": -2.88, "lower_mark_eV": -4.5, "upper_mark_eV": -1.3}}, "shares_within_0.3_eV_of_the_valence_band_top_percent": {"Np 5f": 88, "O 2p": 11, "Np 6d": 1, "the rest": 1}, "shares_within_0.3_eV_of_the_conduction_band_bottom_percent": {"Np 5f": 92, "O 2p": 5, "Np 6d": 1, "the rest": 2}, "shares_of_the_highest_filled_state_percent": {"Np 5f": 81, "O 2p": 16, "Np 6d": 1, "the rest": 1}, "shares_of_the_lowest_empty_state_percent": {"Np 5f": 95, "O 2p": 3, "the rest": 3}, "other_spins_edge_below_the_valence_band_top_eV": 0.65, "other_spins_edge_above_the_conduction_band_bottom_eV": 0.06, "top_and_bottom_have_opposite_spins": false}, "structure": {"cell": {"a": 6.897, "b": 6.905, "c": 6.918, "alpha": 108.44, "beta": 107.89, "gamma": 109.07}, "sites": [["Li", "1a", 0, 0, 0], ["Np", "1b", 0, 0, 0.5], ["Np", "1c", 0, 0.5, 0], ["Np", "1d", 0.5, 0, 0], ["Np", "1h", 0.5, 0.5, 0.5], ["O", "2i", 0.0073, 0.2843, 0.6941], ["O", "2i", 0.1689, 0.1631, 0.3721], ["O", "2i", 0.1945, 0.8206, 0.0025], ["O", "2i", 0.2687, 0.5055, 0.1782], ["O", "2i", 0.3371, 0.0931, 0.808], ["O", "2i", 0.4159, 0.6848, 0.6855]], "relaxed_in": "r²SCAN+U (U = 1 eV on Np)", "starting_structure": "a calculated one from the Alexandria database"}, "ground_state": {"method": "r²SCAN+U", "program": "dft", "energy_above_hull_meV_per_atom": 28, "magnetic_order": "ferrimagnetic"}, "notes_on_the_results": {"notes": ["The remaining notes are on the crystal's structure and ground state.", "The crystal's relaxation began in space group Immm with 17 atoms in the primitive cell, and didn't keep that symmetry.", "The electrons with a U may settle in several states, and this is the lowest that a search found in this cell."]}, "run_times": {"this_property": ["r²SCAN+U single point with density of states (17 atoms, 5×5×5 k-mesh, 10×10×10 k-mesh for the density of states, spin-polarised): 4.1 min on 16 vCPUs (Intel Xeon)."]}}